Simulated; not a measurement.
{"what": "The passage of one In atom through monolayer 1H-MoS₂ with one Mo vacancy.", "series": ["Metals through monolayer 1H-MoS₂ with one Mo vacancy (the metal changes)", "In through openings in monolayer 1H-MoS₂ (the opening changes)", "In through sheets with one metal vacancy (the sheet changes)"], "method": "Plane-wave PAW DFT in our DFT code, with a smooth cutoff about 450 eV, Gaussian smearing of 0.01 eV, a dipole correction and a search for lower electronic states at each minimum and top. Structures, and every value that names no other method, are from r²SCAN+rVV10 on Γ alone, at its own lattice constant. The values of HSE06+rVV10, rev-vdW-DF2, RPBE are single points at those structures, and not their own minima or saddles. HSE06's rVV10 has our DFT code's own fitted damping. RPBE has no dispersion. Each value under energies includes the change that r²SCAN+rVV10 gave on a Γ-centred 3×3 k-mesh. The periodic cell is neutral, with one guest, and the sheet free-standing, with no substrate, metal film or field. Energies are static, with no zero-point or thermal terms, and with collinear spin and no spin–orbit coupling.", "search": "The learned potential PET-MAD-S 1.6 proposed the structures: it dropped the atom on up to ten spots of each face (or of one, where they're alike) and put it at 16 random places in the sheet, all within 2.4 Å of the defect's middle, and relaxed 2 ways through, of which 1 had its minima relaxed in DFT. The minima and tops given here were then relaxed in r²SCAN+rVV10, with every atom free and the cell fixed, the tops by a climbing elastic band. The atom was also dropped into the widest channel in r²SCAN+rVV10 itself. The path is the lowest over all those hops, which may be joined through copies by symmetry. Hops that looked far lower than the highest weren't climbed. No path was tried on which the atom stays behind in place of one of the sheet's, so a lower route may exist.", "lab_check": "The barriers are unchecked, as we found no measured one for a metal's passage through a known opening. Against related measurements, mostly on supported sheets or bulk crystals, r²SCAN+rVV10 missed two of our marks. Taking a top under the free atom's energy plus 0.3 eV as passable, it gave 4 of 5 reported outcomes (3 of them inferred with DFT's help), but not the only one that was blocked, Au at bilayer silica. For K on graphene it gave a binding 46% (0.46 eV) stronger, and a height just over 7% lower, than those on graphite, against marks of 25% and 7%. It met our marks on 6 bond lengths in graphene's holes (1.2% off on average; 4 are EXAFS fits of N-doped carbon powders) and on adatoms' sites and magnetism (5 of 6 right, but not Co's site).", "known_errors": "The search can miss a lower path or minimum. A second one, with other random starts and twice the effort, moved 5 of 58 random cases' barriers by over 0.1 eV: one down by 0.4 eV (53%), and four up by 8 to 14%. Another learned potential led DFT to a barrier over 0.1 eV lower in 2 of 27 (by 4 to 5%), and to such a deeper minimum in 1 of 28 (by 7% of its binding). Cells about twice as large moved 10 barriers by 0.05 eV on average (1.5% of their mean, but 45% of the smallest), and their binding energies by up to 7%, though the cases that depend most on the k-mesh weren't among them. In 4 cases VASP, on the same structures, differed by up to 0.02 eV in the barrier (at most 8%) and up to 0.13 eV in the binding energy (29% of that one).", "definitions": "A minimum counts if the guest has pulled none of the sheet's atoms from its place and lies within 3.2 Å of the defect's axis, or else only where no other was found. A landing is the lowest such one that an atom dropped from that side relaxed into, which can lie within the sheet, or at which the proposed paths stopped at over 2.1 Å from the middle on that side, if the way from there has the same top. A barrier is the path's top over that landing, so it leaves out the energy to get away again afterwards. The binding energy is the free atom's and the empty sheet's, less that of the deepest minimum that counts, which needn't lie on the path. A height is over the sheet's middle plane, as that lies about the atom. The solid metal is tetragonal In.", "empty_sheet": {"cell": "Mo26S54", "unstrained_lattice_constant_A": 3.172, "faces_are_alike": true, "widest_straight_channel_radius_to_the_nuclei_A": 1.92, "cell_moment_muB": {"r²SCAN+rVV10": 0.0, "HSE06+rVV10": 0.0, "rev-vdW-DF2": 0.0, "RPBE": 0.0}, "highest_filled_and_lowest_empty_level_from_the_upper_vacuum_eV": {"r²SCAN+rVV10": [-5.96, -5.46], "HSE06+rVV10": [-6.27, -5.38]}, "about": "This is the lowest form that was found from starts near the plain cut. One whose atoms have hopped to other sites could be lower.", "largest_move_as_the_opening_relaxed_A": 0.09}, "free_atom_moment_muB": {"r²SCAN+rVV10": 1.0, "HSE06+rVV10": 1.0, "rev-vdW-DF2": 1.0, "RPBE": 1.0}, "outcome": "A trap lies on the path, out of which the atom has to climb about 1.8 eV in r²SCAN+rVV10, more than the barrier from above. A negative barrier means that those single points put the top's structure under the landing's, so that they show no barrier at that structure. In r²SCAN+rVV10 the opening holds the atom 3.6 eV more tightly than the perfect sheet does, so getting away costs more than passing.", "energies": {"barrier_from_above_eV": {"r²SCAN+rVV10": 0.01, "HSE06+rVV10": -0.01, "rev-vdW-DF2": 0.06, "RPBE": 0.11}, "binding_energy_eV": {"r²SCAN+rVV10": 5.03, "HSE06+rVV10": 5.79, "rev-vdW-DF2": 4.09, "RPBE": 3.32}, "top_over_the_free_atom_eV": {"r²SCAN+rVV10": -3.24, "HSE06+rVV10": -3.48, "rev-vdW-DF2": -2.91, "RPBE": -2.26}, "top_over_the_deepest_minimum_eV": {"r²SCAN+rVV10": 1.79, "HSE06+rVV10": 2.31, "rev-vdW-DF2": 1.18, "RPBE": 1.05}, "deepest_minimum_over_the_solid_metal_eV": {"r²SCAN+rVV10": -2.39}, "top_over_the_solid_metal_eV": {"r²SCAN+rVV10": -0.6}, "deepest_minimum_over_an_adatom_on_the_perfect_sheet_eV": {"r²SCAN+rVV10": -3.63, "HSE06+rVV10": -4.3, "rev-vdW-DF2": -2.82, "RPBE": -2.65}, "top_over_an_adatom_on_the_perfect_sheet_eV": {"r²SCAN+rVV10": -1.84, "HSE06+rVV10": -1.99, "rev-vdW-DF2": -1.64, "RPBE": -1.59}}, "agreement": {"barrier_from_above": "The 4 functionals span 0.12 eV, and differ in sign.", "binding_energy": "The 4 functionals span 2.47 eV (49% of r²SCAN+rVV10's value), and agree on the sign.", "top_over_the_free_atom": "The 4 functionals span 1.22 eV (38% of r²SCAN+rVV10's value), and agree on the sign."}, "landing_from_above": {"height_A": 3.37, "nearest_neighbours_A": {"S": [2.71, 2.71, 2.75]}, "guest_hirshfeld_moment_muB": 0.01, "guest_bader_charge_e": 0.74, "largest_move_of_a_sheet_atom_A": 0.24, "cell_moment_muB": {"r²SCAN+rVV10": 1.0, "HSE06+rVV10": 1.0, "rev-vdW-DF2": 1.0, "RPBE": 1.0}, "highest_filled_and_lowest_empty_level_from_the_upper_vacuum_eV": {"r²SCAN+rVV10": [-5.51, -5.18], "HSE06+rVV10": [-5.78, -5.05]}}, "deepest_minimum": {"height_A": 0.0, "nearest_neighbours_A": {"S": [2.57, 2.57, 2.57, 2.57, 2.57, 2.57], "Mo": [3.28, 3.28, 3.28, 3.28, 3.28, 3.28]}, "guest_hirshfeld_moment_muB": 0.09, "guest_bader_charge_e": 1.36, "largest_move_of_a_sheet_atom_A": 0.12, "cell_moment_muB": {"r²SCAN+rVV10": 3.0, "HSE06+rVV10": 3.0, "rev-vdW-DF2": 3.0, "RPBE": 3.0}, "highest_filled_and_lowest_empty_level_from_the_upper_vacuum_eV": {"r²SCAN+rVV10": [-5.91, -5.34], "HSE06+rVV10": [-6.25, -5.16]}}, "top_of_the_path": {"height_A": 2.96, "nearest_neighbours_A": {"S": [2.57, 2.57, 2.58]}, "guest_hirshfeld_moment_muB": 0.11, "guest_bader_charge_e": 0.83, "largest_move_of_a_sheet_atom_A": 0.38, "cell_moment_muB": {"r²SCAN+rVV10": 1.0, "HSE06+rVV10": 1.0, "rev-vdW-DF2": 1.0, "RPBE": 1.0}, "highest_filled_and_lowest_empty_level_from_the_upper_vacuum_eV": {"r²SCAN+rVV10": [-5.56, -5.22], "HSE06+rVV10": [-5.84, -5.14]}, "energy_of_bending_the_sheet_alone_eV": 0.59}, "path": {"about": "From above to below, in r²SCAN+rVV10, without the finer mesh. Energies count from the landing from above, and the images' include the smearing's entropy.", "steps": [{"minimum_eV": 0.0, "height_A": 3.37, "nearest_neighbours_A": {"S": [2.71, 2.71, 2.75]}}, {"hop": "climbed", "top_eV": 0.02, "images_height_A": [3.37, 2.96, 2.24, 1.52, 0.69, 0.28, 0.0], "images_eV": [0.0, 0.02, -0.14, -0.72, -1.36, -1.67, -1.76], "images_cell_moment_muB": [1.0, 1.0, 3.0, 3.0, 3.0, 3.0, 3.0]}, {"minimum_eV": -1.76, "height_A": 0.0, "nearest_neighbours_A": {"S": [2.57, 2.57, 2.57, 2.57, 2.57, 2.57], "Mo": [3.28, 3.28, 3.28, 3.28, 3.28, 3.28]}}, {"hop": "a copy of another by symmetry", "top_eV": 0.02, "images_height_A": [-0.0, -0.28, -0.69, -1.52, -2.24, -2.96, -3.37], "images_eV": [-1.76, -1.67, -1.36, -0.72, -0.14, 0.02, 0.0], "images_cell_moment_muB": [3.0, 3.0, 3.0, 3.0, 3.0, 1.0, 1.0]}, {"minimum_eV": 0.0, "height_A": -3.37, "nearest_neighbours_A": {"S": [2.71, 2.71, 2.75]}}], "crosses_this_far_from_the_axis_A": 0.0}, "structures": {"about": "Cartesian positions in Å, from r²SCAN+rVV10, of the guest and of 24 of the sheet's atoms about its way.", "cell": [[14.276, 8.242, 0.0], [-14.276, 8.242, 0.0], [0.0, 0.0, 17.0]], "empty": ["Mo 3.17 -0.05 0.00", "S 4.79 -0.93 1.55", "S 4.79 -0.93 -1.55", "S -3.13 1.81 1.54", "S -3.13 1.81 -1.54", "S 1.66 -0.96 1.57", "S 1.66 -0.96 -1.57", "Mo -1.54 2.77 0.00", "S 0.00 1.92 1.57", "S 0.00 1.92 -1.57", "Mo 1.54 2.77 0.00", "S 3.13 1.81 1.55", "S 3.13 1.81 -1.55", "Mo -1.63 -2.72 0.00", "S 0.00 -3.61 1.55", "S 0.00 -3.61 -1.55", "Mo 1.63 -2.72 0.00", "S 3.20 -3.68 1.55", "S 3.20 -3.68 -1.55", "S -3.20 -3.68 1.55", "S -3.20 -3.68 -1.55", "Mo -3.17 -0.05 0.00", "S -1.66 -0.96 1.57", "S -1.66 -0.96 -1.57"], "landing_from_above": ["In 0.02 -0.01 3.45", "Mo 3.21 -0.06 -0.02", "S 4.83 -0.94 1.52", "S 4.81 -0.93 -1.59", "S -3.19 1.84 1.62", "S -3.13 1.81 -1.49", "S 1.77 -1.02 1.58", "S 1.71 -0.99 -1.58", "Mo -1.59 2.78 0.09", "S 0.00 2.09 1.73", "S 0.00 1.79 -1.37", "Mo 1.54 2.80 0.04", "S 3.15 1.80 1.54", "S 3.11 1.81 -1.54", "Mo -1.66 -2.73 0.03", "S 0.02 -3.62 1.54", "S -0.01 -3.59 -1.54", "Mo 1.66 -2.75 -0.03", "S 3.23 -3.71 1.52", "S 3.21 -3.70 -1.59", "S -3.23 -3.72 1.56", "S -3.20 -3.67 -1.55", "Mo -3.21 -0.01 0.09", "S -1.81 -1.04 1.73", "S -1.56 -0.90 -1.37"], "deepest_minimum": ["In 0.00 0.00 0.00", "Mo 3.28 -0.04 0.00", "S 4.82 -0.94 1.57", "S 4.83 -0.94 -1.57", "S -3.16 1.83 1.54", "S -3.16 1.83 -1.54", "S 1.74 -1.01 1.59", "S 1.74 -1.01 -1.60", "Mo -1.61 2.86 0.00", "S 0.00 2.01 1.60", "S 0.00 2.01 -1.60", "Mo 1.61 2.86 0.00", "S 3.16 1.83 1.54", "S 3.16 1.83 -1.54", "Mo -1.67 -2.82 0.00", "S 0.00 -3.65 1.54", "S 0.00 -3.65 -1.54", "Mo 1.67 -2.82 0.00", "S 3.23 -3.71 1.57", "S 3.23 -3.71 -1.57", "S -3.23 -3.71 1.57", "S -3.23 -3.71 -1.57", "Mo -3.28 -0.04 0.00", "S -1.74 -1.01 1.60", "S -1.74 -1.01 -1.60"], "top_of_the_path": ["In 0.02 -0.01 3.10", "Mo 3.23 -0.05 0.02", "S 4.86 -0.94 1.53", "S 4.78 -0.92 -1.58", "S -3.21 1.86 1.63", "S -3.12 1.80 -1.47", "S 1.91 -1.10 1.72", "S 1.66 -0.96 -1.47", "Mo -1.60 2.79 0.11", "S 0.00 2.21 1.81", "S 0.00 1.75 -1.30", "Mo 1.55 2.81 0.06", "S 3.17 1.81 1.57", "S 3.10 1.80 -1.52", "Mo -1.66 -2.75 0.06", "S 0.02 -3.65 1.57", "S -0.01 -3.59 -1.52", "Mo 1.66 -2.77 0.02", "S 3.25 -3.74 1.53", "S 3.19 -3.68 -1.58", "S -3.24 -3.74 1.56", "S -3.18 -3.65 -1.55", "Mo -3.22 -0.01 0.11", "S -1.92 -1.10 1.81", "S -1.52 -0.88 -1.30"]}, "run_times": ["relaxation with r²SCAN+rVV10 in our DFT code (3 atoms): 6 s on 8 vCPUs (AMD EPYC).", "starting structures, relaxed by the learned potential PET-MAD-S 1.6 (80 atoms): 63 s on 4 vCPUs (AMD EPYC).", "r²SCAN+rVV10 relaxations in our DFT code, with searches for lower electronic states, 27 runs (80 to 81 atoms): 99 to 829 s each on 16 vCPUs (AMD EPYC).", "a search for resting places and paths, by the learned potential PET-MAD-S 1.6 (81 atoms): 355 s on 8 vCPUs (AMD EPYC).", "r²SCAN+rVV10 climbing elastic band in our DFT code, with a search for lower electronic states at its top (81 atoms): 1,208 s on 16 vCPUs (Intel Xeon).", "single points in our DFT code, with searches for lower electronic states, by r²SCAN+rVV10, rev-vdW-DF2, RPBE, 5 runs (1 to 81 atoms): 237 to 1,252 s each on 16 vCPUs (AMD EPYC, Intel Xeon).", "HSE06+rVV10 single point in our DFT code, started from r²SCAN+rVV10's, with searches for lower electronic states, 4 runs (80 to 81 atoms): 43 to 53 s each on one H200.", "single points in our DFT code, with searches for lower electronic states, by r²SCAN+rVV10 (80 atoms): 131 s on 16 vCPUs (AMD EPYC).", "HSE06+rVV10 single point in our DFT code, started from r²SCAN+rVV10's, with searches for lower electronic states (1 atoms): 30 s on one H100.", "r²SCAN+rVV10 relaxation of the solid metal in our DFT code (1 atoms): 17 s on 8 vCPUs (AMD EPYC)."]}